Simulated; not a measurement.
{"formula": "Ti2VO5", "space_group": "C2/c", "property": "lattice thermal conductivity", "of": {"temperature_K": 300}, "method": {"name": "the phonons' Boltzmann equation with three-phonon, four-phonon and isotope scattering but none by spins, and wave-like tunnelling between branches, on forces from r²SCAN+U", "program": "The DFT code, phono3py 4.13 and FourPhonon 1.3, with our own scripts for the force constants", "known_error": "Our test against measurement left out runs that failed such a check."}, "notes": ["The crystal is taken as perfectly ordered, and any mixing of its elements on one kind of site, as in a solid solution, would usually lower the conductivity, and greatly if their masses differ widely.", "An element's sites are numbered in the order in which the structure lists them.", "Wavevectors q are in the reciprocal axes of the conventional cell.", "The remaining notes are on the crystal's structure and ground state.", "In our tests on oxides, the gap in r²SCAN with a U missed measured ones by 0.5 eV on average, and was about as often too wide as too narrow.", "r²SCAN+U can choose the wrong magnetic order, or give one to a crystal that really has none."], "caution": "Some of these results are doubtful; see the notes after them.", "values": {"conductivity_W_per_m_K": null}, "structure": {"cell": {"a": 10.082, "b": 5.119, "c": 7.095, "beta": 110.76}, "sites": [["Ti", "8f", 0.1321, 0.4853, 0.2159], ["V", "4a", 0, 0, 0], ["O", "4e", 0, 0.2132, 0.25], ["O", "8f", 0.0845, 0.3533, 0.9427], ["O", "8f", 0.1953, 0.1714, 0.6639]], "relaxed_in": "r²SCAN+U (U = 1.4 eV on Ti and 1 eV on V)", "starting_structure": "a calculated one from the Open Quantum Materials Database"}, "ground_state": {"method": "r²SCAN+U", "program": "dft", "energy_above_hull_meV_per_atom": 11, "magnetic_order": "antiferromagnetic"}, "notes_on_the_results": {"notes": ["The conductivity isn't settled, since the fitted force constants miss the cubic forces by 25.2%, where the limit is 25%. That is a failure of the fit, which in a magnet or a metal can come of the electrons changing their state as the atoms move.", "The solution itself came to 9.60 W/(m K), as a mean over directions. That and the figures below may be far off, and count as no values. The force constants were fitted to the forces in 46 randomly displaced supercells, with Born charges found by perturbation theory with PBEsol+U, on the crystal as relaxed in that, with a U of 2.4 eV on V.", "By direction, the solution came to 8.80 W/(m K) along a, 9.54 along b and 10.5 along c.", "The forces are those of the antiferromagnetic state that was calculated, at 0 K. Its spins then have less symmetry than the crystal, so the fit averages the force constants over their domains, and misses the harmonic forces by 0.9%. Heat that the spins carry is left out, and so is their scattering of phonons. That scattering would lower the lattice's part, above all where the spins are disordered. In our test at 300 K, MnF₂, MnO and MnTe, and NiO and Fe₂O₃ with a U, came out at 0.7 to 1.4 times their measured conductivities, but Cr₂O₃ at 3.4 times.", "The heat capacity is 2.91 MJ/(m³ K). In displacements as large as classical thermal motion's, the cubic forces are 16% of the harmonic ones. The strongest bonds set that figure, which says little of a loosely held atom. Over all the modes, most of which carry little heat, the phonons' widths are on average 1.9% of their frequencies. Four-phonon collisions make 5% of the scattering of those that carry the heat.", "Half of the heat is carried by phonons below 83 cm⁻¹, and nine tenths below 221, in a spectrum that reaches 771. Half is carried by free paths of over 50 nm, in modes that hold 0.57% of the heat capacity. Half is carried by phonons that are faster than 4.0 km/s, and half by those that live longer than 9.9 ps. These medians follow whichever modes still carry the heat, so more scattering can raise them.", "By frequency, in steps of 50 cm⁻¹ from zero, the shares of the heat are 19, 42, 19, 7, 5 and 3%, with 5% above 300. By branch, counted from the lowest at each wavevector, the first 6 carry 28, 26, 25, 2, 2 and 1%, and the other 42 together 15%.", "These are the 8 modes with the largest shares of the heat on this mesh of 450 wavevectors, each with its number of equivalent wavevectors, its frequency, speed and lifetime, and their joint share: branch 3 at q = (0, 1/9, 0), ×2, 58 cm⁻¹, 7.9 km/s, 35 ps, 4.1%; branch 1 at q = (1/5, 0, 0), ×2, 26 cm⁻¹, 3.6 km/s, 150 ps, 3.6%; branch 2 at q = (0, 1/9, 0), ×2, 33 cm⁻¹, 4.4 km/s, 72 ps, 2.7%; branch 3 at q = (1/5, 1/9, 0), ×4, 83 cm⁻¹, 7.9 km/s, 11 ps, 2.3%; branch 3 at q = (0, 0, 1/5), ×2, 83 cm⁻¹, 7.9 km/s, 14 ps, 2.3%; branch 3 at q = (0, 1/9, 1/5), ×4, 100 cm⁻¹, 7.5 km/s, 9.9 ps, 2.1%; branch 1 at q = (1/5, 1/9, −1/5), ×4, 50 cm⁻¹, 3.9 km/s, 36 ps, 2.1%; branch 1 at q = (1/5, 1/9, 0), ×4, 41 cm⁻¹, 4.0 km/s, 39 ps, 2.1%. The modes nearest Γ also stand for the longer waves that the mesh misses, so their shares, and those of the lowest frequencies, depend on the mesh.", "It would be 5% higher without four-phonon scattering, the same with one isotope of each element, and the same by relaxation times. Tunnelling between modes gives 6% of it, or 0.61 W/(m K), which is left out of the shares of the heat above. Our own correction for the longest sound waves, which phono3py's mesh samples poorly, gives 16% of the conductivity. In grains of 100 nm, whose walls scatter every phonon, it is 6.13 W/(m K), or 64% as much. Of the heat in those grains, tunnelling aside, half is carried below 109 cm⁻¹ and nine tenths below 268, and the lowest three branches carry 67%. With the bulk crystal's tunnelling, the conductivity within such a grain is 5.36 W/(m K) along a, 5.93 along b and 7.18 along c. Tunnelling isn't calculated again for the mean values without four-phonon scattering, with one isotope of each element and in grains, but is held at 0.61 W/(m K).", "By the fitted force constants, the lowest optical mode at Γ is 157 cm⁻¹, moving the atoms mostly along a, with 86% of its kinetic energy on Ti and 14% on O; and the lowest mode of the waves that double the cell, at the zone-boundary point q = (1, 0, 0), is 90 cm⁻¹, moving the atoms mostly along c, with 56% of its kinetic energy on Ti, 23% on V and 22% on O (12% on O2).", "A separate calculation of its harmonic spectrum, by frozen waves, found no imaginary mode at its own wavevectors."]}, "run_times": {"this_property": ["Drawing of randomly displaced supercells: 3 s on 4 vCPUs (Intel Xeon).", "r²SCAN+U single point, 50 runs (spin-polarised): from 43 s (96 atoms, 2×2×2 k-mesh) to 6.2 min (160 atoms, 12 k-points) on 16 vCPUs (AMD EPYC), summing to 1.9 h.", "PBEsol+U single point, 4 runs (32 atoms, spin-polarised): from 12 s (36 k-points) to 34 s (144 k-points) on 16 vCPUs (AMD EPYC), summing to 85 s.", "PBEsol+U search for the lowest filling of the orbitals (32 atoms, 8 k-points, spin-polarised, light settings): 11 s on 4 vCPUs (AMD EPYC).", "PBEsol+U relaxation (32 atoms, 60 k-points, spin-polarised, 6 steps): 36 s on 16 vCPUs (AMD EPYC).", "PBEsol+U single point with band energies, 3 runs (32 atoms, 120 k-points, spin-polarised): from 30 s (bands at 45 k-points) to 83 s (bands at 216 k-points) on 16 vCPUs (AMD EPYC), summing to 2.4 min.", "PBEsol+U DFPT permittivity and Born charges with their ground state (32 atoms, 120 k-points, spin-polarised): 67 min on 32 vCPUs (Intel Xeon).", "phono3py and FourPhonon, phonon Boltzmann transport with three-phonon scattering and randomly sampled four-phonon processes, after a fit of force constants to given forces (16 atoms, 450 three-phonon q-points): 6.1 min on 16 vCPUs (AMD EPYC).", "Together these used 69 vCPU-hours."]}}